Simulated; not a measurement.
{"compound": "Eu(C4H14NSi2)3(thf)2", "formula": "C20H58EuN3O2Si6", "g_per_mol": 693.2, "ligands_with_charges_guessed_from_their_bond_lengths": {"C4H14NSi2": "C[SiH](C)[N-][SiH](C)C, bound by 1 N", "thf": "C1CCOC1, bound by 1 O"}, "crystal": "The start is a measured structure (at 123 K, Bienfait et al., 2014, doi:10.1039/c4dt02411g; COD 7032542). As it's used here, it's in P2_1/c and is made of molecules, with 4 C20H58EuN3O2Si6 in a primitive cell.", "method": "Plane-wave PAW DFT in VASP 6.6.1, at 520 eV, without spin–orbit coupling. rev-vdW-DF2 relaxed the crystal, with its cell and in its starting symmetry unless a mode at Γ proved clearly unstable, and the free molecule. r²SCAN-D4, r²SCAN+rVV10 and, in all but the dearest crystals, PBE0-D4 are single points on those structures. The compound is taken to stay this crystal and to evaporate whole: melting, other crystal forms, the loss of a ligand and decomposition weren't calculated, so a value doesn't show that it can be sublimed. Each molecule is in a cube that keeps it over 9 Å from its images, with a dipole correction. The crystal's k-mesh is 2×1×1 for its energies, in a primitive cell of 13.0×16.3×16.4 Å, and repeats over at least 10.5 Å for its relaxation. PBE0's exact exchange is cut off at 7 Å in both phases. No larger or smaller molecule was tried in the vapour. Its vibrations weren't calculated, so it has no vapour pressure, and the crystal's stability is untested.", "known_errors": ["In a check against measurements, rev-vdW-DF2 met our marks for enthalpies and temperatures, but missed our mark for changes between like compounds. They're mostly halides, carbonyls, cyclopentadienyls and β-diketonates, with no amide or alkoxide. Some vibrations, single points and gases' shapes were redone after its first scores.", "On 69 measured crystals the enthalpy's mean error was 13% in rev-vdW-DF2, 13% in r²SCAN-D4, 19% in r²SCAN+rVV10 and 11% in PBE0-D4, with biases of +8%, +3%, +17% and +3%. Part of that is the measurements', as two of one compound differ by 13% on average, in the 39 that have several. In rev-vdW-DF2 the change between 92 like pairs was off by 14 kJ/mol (81% of its mean size), with the right sign in 40 of the 53 changes of 10 kJ/mol or more.", "On 29, the kelvins at which a measured pressure is reached were off by 8%, 12%, 8% and 12%, in that order of methods, and the pressures by a mean 1.0, 1.6, 1.0 and 1.7 powers of ten. For the 16 metal-organics, hypothetical packings included, log10 of the calculated pressure over the measured one averaged +1.2, +1.9, +0.1 and +2.4, and 9 M(acac)3's entropies of sublimation were 12 to 20% too high, which r²SCAN+rVV10's high enthalpies offset.", "Hypothetical packings were off by 24% in 25 enthalpies and 15% in 6 temperatures, in rev-vdW-DF2. The worst temperature, ZrBr4's, was off by -44%.", "A second DFT program, our DFT code, repeated 44 early crystals' static energies on the same structures. It differed by a mean 1.5% in r²SCAN+rVV10, but was always lower in rev-vdW-DF2: by 4 to 7% for compounds with carbon, and by up to 18% for halides.", "In small crystals, 680 eV (six tested) or finer grids (five) moved the static energies by 0.6% at most. Another 3 Å on the least vacuum and the mesh's least repeat (eleven) moved them by up to 0.3%, or 2% in SbI3. A larger cell for the vibrations moved six crystals' entropies by up to 1.6%, and their lowest optical modes by up to 7%, but in 39 whose first cell had forces of over 0.04 eV/Å it moved the entropy by up to 6%, and in 17 of those a low mode by 10 to 58%. ", "For a random 30 early molecules of over 35 atoms, a longer search of the gas's shapes, from another seed, gained at most 0.6 kJ/mol (0.3% of the static energy). "], "spin": {"net_unpaired_electrons": "0", "about": "No other spin of the crystal's own molecule was calculated. The 4f shell of Eu is held in the core, and isn't counted."}, "sublimation": [{"change": "Eu(C4H14NSi2)3(thf)2, crystal → Eu(C4H14NSi2)3(thf)2, gas", "static_energy_kJ_per_mol": {"rev-vdW-DF2": 172.4, "r²SCAN-D4": 149.1, "r²SCAN+rVV10": 170.8, "PBE0-D4": 146.7, "range": "25.7 kJ/mol, 16% of their mean size"}, "enthalpy_at_298_K_kJ_per_mol_guessed_as_2RT_less": {"rev-vdW-DF2": 167.4, "r²SCAN-D4": 144.1, "r²SCAN+rVV10": 165.8, "PBE0-D4": 141.7, "range": "25.7 kJ/mol, 17% of their mean size"}}], "parts_of_the_first_static_energy_kJ_per_mol": {"parting_the_rigid_molecules_in_rev-vdW-DF2": 179.1, "their_relaxing_in_the_gas_in_rev-vdW-DF2": -6.7, "the_D4_term_of_r²SCAN-D4": 107.4, "the_D4_term_of_PBE0-D4": 168.5}, "in_rev-vdW-DF2": {"mean_bonds_Å": {"measured": {"Eu–N": 2.308, "Eu–O": 2.459}, "relaxed_crystal": {"Eu–N": 2.308, "Eu–O": 2.443}, "gas": {"Eu–N": 2.31, "Eu–O": 2.443}}, "crystal": {"density_g_per_cm3": 1.327, "short_contacts_between_molecules_Å": {"Si···H": 3.12, "H···H": 2.15, "C···H": 2.86}, "space_group": "P2_1/c", "hall_symbol": "-P 2ybc", "cell_Å_and_degrees": [12.988, 16.262, 16.43, 90.0, 90.621, 90.0], "fractional_sites": "Eu 0.2582 0.9671 0.2263; Si 0.1461 0.1352 0.1156; Si 0.3267 0.0328 0.0521; Si 0.2142 0.7965 0.0998; Si 0.2679 0.7672 0.2800; Si 0.2290 0.9849 0.4372; Si 0.3046 0.1357 0.3488; O 0.4453 0.9479 0.2399; O 0.0741 0.9585 0.2491; N 0.2341 0.0570 0.1207; N 0.2445 0.8280 0.1969; N 0.2638 0.0354 0.3500; C 0.5006 0.8823 0.1972; C 0.5116 0.9799 0.3060; C 0.0060 0.9022 0.2034; C 0.0115 0.0110 0.3014; C 0.5822 0.8539 0.2577; C 0.6143 0.9356 0.2972; C 0.8984 0.9175 0.2363; C 0.9044 0.0075 0.2636; C 0.2065 0.2403 0.1070; C 0.0521 0.1238 0.0284; C 0.4382 0.1068 0.0504; C 0.2816 0.0132 0.9443; C 0.3298 0.7652 0.0389; C 0.1186 0.7086 0.0947; C 0.3527 0.6749 0.2601; C 0.1480 0.7299 0.3322; C 0.3427 0.9513 0.5017; C 0.1421 0.0453 0.5066; C 0.4034 0.1625 0.4298; C 0.1976 0.2141 0.3582; H 0.5351 0.9089 0.1420; H 0.4432 0.8358 0.1796; H 0.4735 0.9657 0.3639; H 0.5167 0.0470 0.2987; H 0.0347 0.8394 0.2132; H 0.0122 0.9181 0.1384; H 0.0470 0.0722 0.3026; H 0.0131 0.9843 0.3632; H 0.6461 0.8217 0.2280; H 0.5485 0.8121 0.3032; H 0.6543 0.9278 0.3561; H 0.6654 0.9701 0.2562; H 0.8386 0.9063 0.1899; H 0.8832 0.8772 0.2888; H 0.8442 0.0243 0.3071; H 0.8990 0.0492 0.2107; H 0.2613 0.2520 0.1574; H 0.1465 0.2884 0.1077; H 0.2485 0.2464 0.0493; H 0.0105 0.0647 0.0310; H 0.9945 0.1735 0.0281; H 0.0930 0.1263 0.9699; H 0.4685 0.1168 0.1126; H 0.4143 0.1673 0.0263; H 0.5016 0.0842 0.0123; H 0.2625 0.0721 0.9143; H 0.2126 0.9738 0.9429; H 0.3423 0.9830 0.9084; H 0.3815 0.8178 0.0287; H 0.3746 0.7171 0.0706; H 0.3069 0.7404 0.9789; H 0.0450 0.7235 0.1241; H 0.1507 0.6536 0.1252; H 0.1019 0.6916 0.0308; H 0.4281 0.6925 0.2353; H 0.3150 0.6330 0.2160; H 0.3664 0.6401 0.3169; H 0.1022 0.7822 0.3547; H 0.1666 0.6900 0.3847; H 0.0987 0.6944 0.2899; H 0.3889 0.9043 0.4705; H 0.3175 0.9245 0.5599; H 0.3932 0.0041 0.5154; H 0.0748 0.0721 0.4749; H 0.1845 0.0959 0.5366; H 0.1136 0.0041 0.5547; H 0.4710 0.1216 0.4284; H 0.3703 0.1584 0.4914; H 0.4311 0.2262 0.4219; H 0.1442 0.2122 0.3057; H 0.2294 0.2770 0.3626; H 0.1527 0.2031 0.4138; H 0.0851 0.1354 0.1931; H 0.3690 0.9519 0.0847; H 0.1661 0.8688 0.0561; H 0.3254 0.8215 0.3406; H 0.1708 0.9083 0.4124; H 0.3554 0.1502 0.2674"}, "gas": {"Eu(C4H14NSi2)3(thf)2": {"search": "The learned potential OrbMol-v2 relaxed 40 shaken starts, with any groups turned, and no other isomer tried. DFT relaxed the shape that it has in the crystal's start, and the potential's lowest. They ended within 0.3 kJ/mol.", "ligand_atoms_at_bonding_distance": "Eu has 3 N and 2 O", "dipole_D": 1.41, "structure_Å": "Eu 0.002 -0.052 0.067; Si 2.070 2.392 1.598; Si 2.385 -0.617 2.174; Si 2.237 -2.273 -1.678; Si -0.745 -2.169 -2.329; Si -3.064 1.269 -1.152; Si -2.229 1.918 1.691; O -1.050 -1.784 1.446; O 0.636 1.535 -1.668; N 1.700 0.735 1.386; N 0.642 -1.678 -1.458; N -1.971 1.166 0.169; C -0.648 -3.191 1.420; C -2.380 -1.677 2.065; C 1.883 1.347 -2.419; C 0.106 2.870 -1.934; C -1.959 -3.954 1.471; C -2.773 -3.101 2.452; C 2.098 2.645 -3.196; C 1.317 3.675 -2.368; C 1.908 2.991 3.377; C 3.788 2.860 0.966; C 1.867 -0.817 3.975; C 4.255 -0.779 2.048; C 2.555 -3.929 -0.829; C 2.719 -2.489 -3.495; C -0.997 -4.036 -2.460; C -0.890 -1.440 -4.060; C -4.530 0.086 -1.019; C -3.771 3.000 -1.431; C -3.949 1.644 2.430; C -1.931 3.779 1.738; H -0.018 -3.391 2.306; H -0.054 -3.335 0.508; H -3.050 -1.238 1.310; H -2.299 -0.990 2.920; H 1.758 0.461 -3.057; H 2.681 1.151 -1.684; H -0.376 3.216 -1.011; H -0.649 2.788 -2.737; H -1.827 -4.993 1.804; H -2.432 -3.961 0.475; H -3.857 -3.259 2.372; H -2.469 -3.321 3.488; H 3.165 2.889 -3.297; H 1.668 2.565 -4.208; H 1.040 4.570 -2.944; H 1.896 3.988 -1.485; H 0.915 2.744 3.784; H 2.045 4.083 3.444; H 2.665 2.520 4.026; H 3.935 2.535 -0.077; H 3.942 3.951 1.009; H 4.577 2.385 1.572; H 0.770 -0.772 4.069; H 2.287 -0.014 4.603; H 2.211 -1.780 4.388; H 4.756 0.004 2.641; H 4.590 -0.686 1.004; H 4.594 -1.755 2.433; H 2.388 -3.864 0.258; H 1.894 -4.715 -1.231; H 3.597 -4.254 -0.988; H 2.597 -1.558 -4.072; H 2.102 -3.264 -3.980; H 3.772 -2.803 -3.582; H -0.955 -4.533 -1.479; H -0.217 -4.489 -3.095; H -1.972 -4.269 -2.918; H -0.777 -0.345 -4.031; H -1.872 -1.663 -4.509; H -0.112 -1.849 -4.726; H -4.194 -0.958 -0.924; H -5.169 0.151 -1.916; H -5.155 0.328 -0.143; H -2.978 3.758 -1.537; H -4.418 3.310 -0.594; H -4.384 3.022 -2.347; H -4.239 0.583 2.470; H -4.712 2.172 1.834; H -3.996 2.048 3.454; H -0.926 4.040 1.374; H -2.023 4.158 2.770; H -2.671 4.312 1.118; H 1.088 3.191 0.778; H 1.773 -1.795 1.435; H 3.205 -1.281 -1.083; H -1.906 -1.619 -1.516; H -2.316 0.904 -2.410; H -1.224 1.287 2.637"}}}, "run_times": ["r²SCAN single point on a molecule, to choose its spin, in VASP (90 atoms): 62 s on 32 vCPUs (AMD EPYC).", "rev-vdW-DF2 relaxation of a crystal and its cell in VASP (360 atoms): 1,901 s on 32 vCPUs (AMD EPYC).", "single points on a crystal, up to r²SCAN+rVV10, in VASP (360 atoms): 2,036 s on 32 vCPUs (AMD EPYC).", "single points on a crystal, up to PBE0, in VASP (360 atoms): 6,497 s on 32 vCPUs (AMD EPYC).", "rev-vdW-DF2 single point on a molecule in its crystal's shape, in VASP (90 atoms): 213 s on 32 vCPUs (AMD EPYC).", "a search of a molecule's shapes, with the learned potential OrbMol-v2 (90 atoms): 464 s on 8 vCPUs (AMD EPYC).", "rev-vdW-DF2 relaxation of a molecule in VASP, 2 runs (90 atoms): 914 to 1,092 s each on 32 vCPUs (AMD EPYC, Intel Xeon).", "single points on a molecule, up to r²SCAN+rVV10, in VASP (90 atoms): 474 s on 32 vCPUs (AMD EPYC).", "single points on a molecule, up to PBE0, in VASP (90 atoms): 546 s on 32 vCPUs (AMD EPYC)."]}